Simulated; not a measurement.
{"material": "amorphous Ta₀.₇Y₀.₃O₁.₆N₀.₄ on GaN", "family": "amorphous insulators on GaN and silicon carbide", "design": {"channel": "GaN", "host": "Ta", "guest": "Y", "share": 0.3, "nitrogen": 0.2}, "what": "one cell of amorphous Ta₀.₇Y₀.₃O₁.₆N₀.₄", "formula": "Ta23Y10N13O53", "method": "Quenched from the melt with the learned potential PET-MAD, which also gave the vibrations, and relaxed with its cell in r²SCAN (our DFT code). The gap with vibrations is from one snapshot, so its difference from the gap at rest is noisy. A gap is at Γ. It passes over one filled level for every 20 anions, and up to as many empty ones that are spread over fewer than ten atoms. The optical permittivity is from r²SCAN in VASP.", "check_against_measurements": {"summary": "Barriers for holes were compared with 18 photoemission values from three groups, mostly of simple oxides on GaN. A change of insulator within one group's values was 0.63 eV off, against 1.03 eV for predicting no change, but among the metal oxides alone it was hardly better than predicting no change. Barriers for electrons failed the same check (1.6 eV off, no better than no change), and oxynitrides, the interface's own dipole and the other properties are unchecked.", "properties": {"barrier for holes": {"bar": "missed, with an error in a change of 0.63 eV, where 0.5 was allowed and predicting no change gives 1.03", "least_change_taken_as_resolved": "0.65 eV"}}, "failed": {"barrier for electrons": "an error in a change of 1.63 eV, against a bar of 0.50 and 1.60 for predicting no change"}}, "known_limit": "Against 12 measured cases on GaN and SiC, ten of this method's conduction edges were within about 0.8 eV, as often high as low. MgO's was about 3 eV too low, and that of an oxide of Al and Ti 1.5 eV too high. So a change in the barrier for electrons between insulators was no better than predicting none.", "caveats": ["By our own rule, a cell is partly crystallised if its cations' strongest Bragg peak is over half a perfect crystal's. Glassy ones have 0.15 to 0.4 of it, and some lie between.", "The hybrid's gaps of these glasses can miss those of real films by about 2 eV either way. Silica's is 9.9 eV against a measured 8.9 (Afanas'ev and Stesmans, 2000), and MgO's barriers on GaN are 2.3 eV for holes and 0.1 for electrons, against a measured 1.2 and 2.8 (Supardan and colleagues, 2019)."], "quench_ps": 13.8, "partly_crystallised": false, "density_g_cm3": 6.976, "optical_permittivity_zz": 4.442, "gap_ev": {"r2scan": 3.359, "hse06": 4.212, "dielectric_dependent_pbe0": 4.765, "dielectric_dependent_pbe0_with_vibrations": 4.563}, "cations": {"Ta": {"anions_around": 5.435, "median_bond_angstrom": 1.957}, "Y": {"anions_around": 6.9, "median_bond_angstrom": 2.335}}, "largest_force_left_ev_angstrom": 0.039, "structure_from_learned_potential": {"lattice_angstrom": [[11.317, 0.0, 0.0], [0.0, 11.317, 0.0], [0.0, 0.0, 11.317]], "sites_fractional": [["O", 0.1027, 0.2584, 0.4397], ["O", 0.3715, 0.9821, 0.1624], ["O", 0.7185, 0.8256, 0.2499], ["Ta", 0.1586, 0.1979, 0.2834], ["Ta", 0.3777, 0.1003, 0.0414], ["O", 0.9371, 0.7275, 0.2272], ["Y", 0.6734, 0.3147, 0.669], ["Ta", 0.4747, 0.3447, 0.9337], ["O", 0.6987, 0.1572, 0.7954], ["O", 0.9446, 0.088, 0.498], ["Y", 0.2462, 0.9502, 0.7858], ["N", 0.1202, 0.0509, 0.6509], ["O", 0.331, 0.6054, 0.4314], ["Ta", 0.1052, 0.0195, 0.0397], ["O", 0.331, 0.6064, 0.185], ["O", 0.8625, 0.3481, 0.0558], ["O", 0.7488, 0.7424, 0.6409], ["Y", 0.3971, 0.7112, 0.5994], ["O", 0.7768, 0.6537, 0.4303], ["O", 0.5482, 0.6769, 0.4624], ["Ta", 0.5026, 0.3482, 0.413], ["Ta", 0.3118, 0.9085, 0.3485], ["O", 0.8511, 0.5038, 0.2425], ["N", 0.4036, 0.482, 0.0077], ["O", 0.2749, 0.3091, 0.2819], ["N", 0.0392, 0.5286, 0.6072], ["N", 0.0998, 0.8009, 0.6937], ["O", 0.9561, 0.5772, 0.8168], ["Ta", 0.7123, 0.8972, 0.6817], ["O", 0.0374, 0.3621, 0.8678], ["Y", 0.5839, 0.5712, 0.052], ["O", 0.513, 0.3675, 0.7713], ["Ta", 0.4504, 0.6376, 0.3213], ["O", 0.3695, 0.0654, 0.6685], ["Ta", 0.0337, 0.8541, 0.2748], ["Ta", 0.1153, 0.6329, 0.7212], ["Y", 0.3254, 0.7878, 0.0938], ["O", 0.5294, 0.2033, 0.5758], ["O", 0.8799, 0.9431, 0.6852], ["Ta", 0.3436, 0.4333, 0.1605], ["O", 0.1795, 0.8785, 0.9863], ["N", 0.4508, 0.9603, 0.9343], ["Y", 0.5836, 0.959, 0.248], ["Ta", 0.6656, 0.608, 0.5675], ["Ta", 0.0631, 0.1988, 0.5915], ["Ta", 0.1742, 0.4257, 0.9306], ["O", 0.7478, 0.088, 0.2901], ["O", 0.2562, 0.0872, 0.9254], ["O", 0.6156, 0.3674, 0.0201], ["O", 0.0963, 0.4943, 0.315], ["O", 0.5732, 0.2379, 0.3153], ["N", 0.6747, 0.9109, 0.8525], ["N", 0.8, 0.4002, 0.829], ["N", 0.0116, 0.9866, 0.1759], ["O", 0.2052, 0.1354, 0.1266], ["O", 0.7617, 0.2616, 0.4964], ["Ta", 0.7783, 0.6727, 0.2721], ["Ta", 0.503, 0.0297, 0.5675], ["O", 0.2567, 0.5856, 0.6485], ["O", 0.4676, 0.0049, 0.4058], ["Y", 0.879, 0.2181, 0.8914], ["O", 0.3993, 0.2672, 0.0858], ["N", 0.4664, 0.4521, 0.2831], ["N", 0.1961, 0.8207, 0.2546], ["O", 0.1748, 0.3057, 0.6478], ["O", 0.0152, 0.5253, 0.0497], ["O", 0.9328, 0.2716, 0.6767], ["O", 0.5564, 0.6229, 0.6875], ["O", 0.0097, 0.0802, 0.9244], ["O", 0.7632, 0.1178, 0.0111], ["O", 0.0143, 0.2722, 0.2259], ["O", 0.4822, 0.1714, 0.8992], ["O", 0.1845, 0.5792, 0.8729], ["O", 0.0107, 0.8704, 0.4418], ["O", 0.1829, 0.3986, 0.0964], ["O", 0.2168, 0.0566, 0.3563], ["O", 0.4961, 0.7254, 0.9821], ["Ta", 0.9217, 0.4474, 0.7032], ["Ta", 0.8696, 0.4911, 0.9562], ["O", 0.618, 0.6159, 0.2317], ["N", 0.5347, 0.8833, 0.6608], ["O", 0.2941, 0.3339, 0.8615], ["N", 0.4392, 0.8015, 0.2732], ["Ta", 0.9976, 0.4413, 0.1992], ["O", 0.3549, 0.7897, 0.7796], ["Ta", 0.7866, 0.1118, 0.4507], ["Ta", 0.0215, 0.9206, 0.6037], ["Y", 0.3622, 0.2615, 0.6827], ["Ta", 0.6298, 0.0666, 0.9205], ["N", 0.6862, 0.0172, 0.5496], ["O", 0.5653, 0.0886, 0.0932], ["O", 0.7862, 0.4885, 0.6163], ["O", 0.7646, 0.602, 0.0113], ["Ta", 0.5044, 0.8333, 0.8516], ["O", 0.3591, 0.3467, 0.5029], ["O", 0.5989, 0.4442, 0.5099], ["Y", 0.7008, 0.2356, 0.1576], ["Y", 0.1956, 0.4629, 0.4861], ["O", 0.3037, 0.8565, 0.502]]}, "structure_after_r2scan": {"lattice_angstrom": [[11.567, 0.018, 0.154], [0.018, 11.222, 0.065], [0.154, 0.065, 11.153]], "sites_fractional": [["O", 0.1085, 0.2629, 0.4451], ["O", 0.3613, 0.9861, 0.1642], ["O", 0.7222, 0.8216, 0.222], ["Ta", 0.1662, 0.1984, 0.2887], ["Ta", 0.373, 0.0997, 0.0377], ["O", 0.9427, 0.7238, 0.2226], ["Y", 0.6686, 0.3192, 0.665], ["Ta", 0.4707, 0.347, 0.932], ["O", 0.6984, 0.1637, 0.7934], ["O", 0.9453, 0.0942, 0.5018], ["Y", 0.2436, 0.9455, 0.7819], ["N", 0.1149, 0.0511, 0.6552], ["O", 0.3433, 0.5969, 0.4358], ["Ta", 0.1066, 0.0226, 0.0409], ["O", 0.3301, 0.6087, 0.1893], ["O", 0.8556, 0.3403, 0.0578], ["O", 0.7492, 0.7443, 0.6267], ["Y", 0.3982, 0.7045, 0.6013], ["O", 0.7682, 0.654, 0.4091], ["O", 0.5478, 0.6861, 0.4568], ["Ta", 0.5, 0.3464, 0.4133], ["Ta", 0.3143, 0.9062, 0.3466], ["O", 0.8614, 0.4944, 0.2518], ["N", 0.4091, 0.4872, 0.0077], ["O", 0.2832, 0.306, 0.2862], ["N", 0.0361, 0.5323, 0.6095], ["N", 0.0965, 0.8032, 0.6971], ["O", 0.9549, 0.5795, 0.8229], ["Ta", 0.7119, 0.8971, 0.6771], ["O", 0.03, 0.3598, 0.8777], ["Y", 0.5895, 0.5681, 0.0447], ["O", 0.5075, 0.3698, 0.7659], ["Ta", 0.4572, 0.637, 0.3181], ["O", 0.3678, 0.0608, 0.6618], ["Ta", 0.0385, 0.8462, 0.2775], ["Ta", 0.1093, 0.6331, 0.7252], ["Y", 0.3276, 0.7885, 0.0904], ["O", 0.5289, 0.204, 0.5761], ["O", 0.8756, 0.9425, 0.6908], ["Ta", 0.3448, 0.4385, 0.162], ["O", 0.1793, 0.8801, 0.9852], ["N", 0.4458, 0.958, 0.9366], ["Y", 0.5892, 0.9551, 0.244], ["Ta", 0.6655, 0.6113, 0.5546], ["Ta", 0.0624, 0.2031, 0.5978], ["Ta", 0.1659, 0.4225, 0.9355], ["O", 0.7496, 0.0874, 0.2866], ["O", 0.2558, 0.0885, 0.921], ["O", 0.6108, 0.3632, 0.015], ["O", 0.1037, 0.5001, 0.3238], ["O", 0.5708, 0.2356, 0.315], ["N", 0.668, 0.9124, 0.8504], ["N", 0.7962, 0.4122, 0.8356], ["N", 0.0179, 0.9841, 0.183], ["O", 0.2019, 0.141, 0.1248], ["O", 0.7588, 0.2621, 0.4913], ["Ta", 0.7816, 0.6685, 0.2461], ["Ta", 0.505, 0.0295, 0.5646], ["O", 0.2505, 0.5874, 0.6507], ["O", 0.4716, 0.0019, 0.4034], ["Y", 0.8753, 0.2165, 0.8901], ["O", 0.3952, 0.2667, 0.0819], ["N", 0.468, 0.4504, 0.2779], ["N", 0.1999, 0.8168, 0.2614], ["O", 0.1741, 0.3034, 0.6576], ["O", 0.019, 0.517, 0.0528], ["O", 0.9303, 0.2799, 0.6792], ["O", 0.5608, 0.6233, 0.6829], ["O", 0.0087, 0.0845, 0.9304], ["O", 0.7568, 0.1139, 0.0088], ["O", 0.0216, 0.2724, 0.2344], ["O", 0.4809, 0.1702, 0.8931], ["O", 0.1791, 0.5767, 0.8766], ["O", 0.0078, 0.8691, 0.4446], ["O", 0.1869, 0.4006, 0.1032], ["O", 0.2232, 0.0569, 0.3608], ["O", 0.4991, 0.7219, 0.979], ["Ta", 0.9117, 0.4558, 0.7022], ["Ta", 0.8731, 0.4878, 0.9669], ["O", 0.6159, 0.6135, 0.2274], ["N", 0.5372, 0.8832, 0.6592], ["O", 0.2917, 0.337, 0.8671], ["N", 0.4414, 0.8023, 0.2643], ["Ta", 0.0083, 0.441, 0.2118], ["O", 0.3563, 0.7882, 0.78], ["Ta", 0.7923, 0.1131, 0.4469], ["Ta", 0.0167, 0.9229, 0.6074], ["Y", 0.359, 0.2562, 0.6879], ["Ta", 0.6263, 0.069, 0.9187], ["N", 0.688, 0.0196, 0.5466], ["O", 0.5602, 0.0872, 0.0922], ["O", 0.7823, 0.4912, 0.6096], ["O", 0.7769, 0.6001, 0.0461], ["Ta", 0.5032, 0.8346, 0.8485], ["O", 0.3596, 0.3454, 0.5086], ["O", 0.5964, 0.4467, 0.5021], ["Y", 0.6965, 0.2356, 0.156], ["Y", 0.1999, 0.4651, 0.4936], ["O", 0.3092, 0.8522, 0.5028]]}, "run_times": ["r²SCAN and HSE06 on the channel's crystal in our DFT code (4 atoms): 11 s on 16 vCPUs (Intel Xeon).", "melt, quench and vibrations of the glass with PET-MAD, 6 runs (99 atoms): 1,079 to 2,086 s each on 4 vCPUs (AMD EPYC, Intel Xeon).", "r²SCAN relaxation of the glass in our DFT code, 6 runs (99 atoms): 281 to 701 s each on 16 vCPUs (Intel Xeon).", "levels of the glass in our DFT code, once with HSE06 and twice with dielectric-dependent PBE0, 6 runs (99 atoms): 292 to 492 s each on 16 vCPUs (Intel Xeon).", "melt and quench of the insulator on the channel with PET-MAD, 10 runs (284 atoms): 744 to 3,537 s each on 16 vCPUs (AMD EPYC, Intel Xeon).", "r²SCAN relaxation of the stack in our DFT code, 10 runs (374 atoms): 441 to 2,018 s each on 16 vCPUs (Intel Xeon)."]}